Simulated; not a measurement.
{"formula": "Na2ZnSn2S6", "space_group": "Fdd2", "property": "the band gap in LAK, TASK, mTASK or HLE17, semilocal stand-ins for a hybrid", "method": {"name": "a meta-GGA made for gaps, starting from the crystal as relaxed in r²SCAN+rVV10", "program": "VASP 6.6.1", "settings": {"functional": "HLE17"}, "run_in": "HLE17", "in_general": "Each meta-GGA is self-consistent on the ground state's structure and magnetic order, without spin–orbit coupling. Against measured gaps, our mean signed errors for s–p semiconductors and for insulators over 4.5 eV were: TASK +0.1 and −0.5 eV, mTASK +0.4 and +0.5, LAK −0.2 and −2.4, HLE17 −0.3 and −1.7, and r²SCAN −0.6 and −2.5. All were low for oxides with empty d shells, and TASK averaged −0.7 in oxides and fluorides. VASP gives the levels, and our own scripts find the band edges. Any check in GPAW calls Libxc through a wrapper of our own for LAK and HLE17, and makes some of its PAW files afresh.", "caveats": ["HLE17's authors scaled its exchange and correlation empirically, partly to match semiconductors' measured band gaps, and this crystal may have been among those used."]}, "values": {"band_gap_in_HLE17_in_eV": 2.2, "excess_of_the_least_direct_gap_over_the_band_gap_in_HLE17_in_eV": 0}, "structure": {"cell": {"a": 13.008, "b": 23.448, "c": 7.241}, "sites": [["Na", "16b", 0.0785, 0.2005, 0], ["Zn", "8a", 0, 0, 0.2376], ["Sn", "16b", 0.1225, 0.1111, 0.5143], ["S", "16b", 0.0372, 0.4208, 0.5545], ["S", "16b", 0.0547, 0.3629, 0.0762], ["S", "16b", 0.1044, 0.2648, 0.6724]], "relaxed_in": "r²SCAN+rVV10", "starting_structure": "a measured one from the Crystallography Open Database"}, "notes_on_the_results": {"notes": ["Band gap in HLE17, by VASP, on the structure that r²SCAN+rVV10 gave: 2.20 eV, direct, at Γ.", "Band gap in r²SCAN+rVV10 itself, by our DFT code in the ground state: 2.18 eV, direct, at Γ."]}, "run_times": {"this_calculation": ["VASP, HLE17 ground state and band-edge search (22 atoms, 20 k-points): 11 min on 16 vCPUs (Intel Xeon)."]}}